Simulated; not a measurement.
{"formula": "YScCo2Ge2", "space_group": "P-3m1", "property": "orbital make-up of the electronic states", "method": {"name": "r²SCAN, with Löwdin's projections of the states", "program": "our DFT code", "known_error": "In our tests on 61 crystals, our DFT code and VASP agreed within 0.05 eV on a centre and 1 point on a share nine times in ten, but another choice of orbitals often changes a share by 10 to 60% of itself, and typically moves a centre by 0.1 eV, or by 0.3 for an early metal's d and 0.7 for a metal's p."}, "notes": ["Our DFT code projects the states on free atoms' orbitals, made orthogonal by Löwdin's method, and our own script averages over energy, so counts and shares are approximate.", "A shell's centre is the mean energy of the middle 80% of its filled states, over all its element's atoms, and its marks are the means around their 10% and 90% points. Its count includes its share of the bonds, so a formally empty shell has one too.", "Energies are from the Fermi level, and states are counted down to −12 eV, or −17 for Y 4d, Sc 3d, Ge 4s and Ge 4p. A shell may have gaps between its marks, so its centre is a mean and needn't be a level. Weight in a distant band can pull a mark far out, and the centre too.", "Densities of states are of both spins, and are converged to about 5%, except beside narrow peaks and in dips. Those at the Fermi level are averaged over about 0.1 eV, so beside a steep edge they take in its tail.", "The rest of the states lies in shells that aren't named, such as most elements' outer s, or in no orbital, as between the atoms. Most metals' empty p shells aren't projected on, so their neighbours' counts and shares take in part of that weight.", "The d shells of Y and Sc are wide enough to take in part of the neighbours' states, so their weight in the filled states and at the Fermi level can be too high.", "The remaining notes are on the crystal's structure and ground state.", "r²SCAN puts the magnetic metals Cr, Fe and Co too low in energy beside many of their compounds, so one that has been made can seem unstable, most of all where that element is among its competing phases.", "r²SCAN can give a metal moments that are too large, or that the real one lacks, and can choose the wrong order."], "structure": {"cell": {"a": 4.19, "c": 6.702}, "sites": [["Y", "1a", 0, 0, 0], ["Sc", "1b", 0, 0, 0.5], ["Co", "2d", "1/3", "2/3", 0.3428], ["Ge", "2d", "1/3", "2/3", 0.7234]], "relaxed_in": "r²SCAN", "starting_structure": "a calculated one from the Alexandria database"}, "values": {"filled_shells": {"Y 4d": {"electrons_per_atom": 2.1, "centre_eV": -2.23, "lower_mark_eV": -7.1, "upper_mark_eV": -0.4}, "Sc 3d": {"electrons_per_atom": 2.0, "centre_eV": -2.38, "lower_mark_eV": -6.6, "upper_mark_eV": -0.6}, "Co 3d": {"electrons_per_atom": 7.9, "centre_eV": -2.09, "lower_mark_eV": -3.6, "upper_mark_eV": -0.8}, "Ge 4s": {"electrons_per_atom": 1.4, "centre_eV": -9.15, "lower_mark_eV": -10.1, "upper_mark_eV": -6.0}, "Ge 4p": {"electrons_per_atom": 3.3, "centre_eV": -3.05, "lower_mark_eV": -4.9, "upper_mark_eV": -0.9}}, "states_at_the_fermi_level_per_eV_per_atom": 0.36, "mean_states_per_eV_per_atom_in_ranges_from_the_fermi_level": {"−1.5 to 0 eV": 0.98, "−0.3 to 0 eV": 0.42, "0 to 0.3 eV": 0.37, "0 to 1.5 eV": 0.53}, "shares_at_the_fermi_level_percent": {"Co 3d": 48, "Y 4d": 19, "Ge 4p": 19, "Sc 3d": 9, "Ge 4s": 1, "the rest": 5}, "states_at_the_fermi_level_per_eV_per_atom_of_its_element": {"Y 4d": 0.4, "Sc 3d": 0.2, "Co 3d": 0.52, "Ge 4s": 0.007, "Ge 4p": 0.2}}, "ground_state": {"method": "r²SCAN", "program": "our DFT code", "energy_above_hull_meV_per_atom": 21, "magnetic_order": "ferromagnetic"}, "notes_on_the_results": {"notes": ["Within 1.5 eV of the Fermi level the density of states, per eV and atom and averaged over about 0.1 eV, is highest (1.86) at −1.05 eV. It stays above half of that from −1.58 to −0.83 eV, which reaches beyond those 1.5 eV. Within 1.5 eV of the Fermi level it is lowest (0.36) at the Fermi level."]}, "run_times": {"this_property": ["Our DFT code, r²SCAN single point with density of states (6 atoms, 600 k-points, 3,240-point k-mesh for the density of states, spin-polarised): 26 s on 16 vCPUs (AMD EPYC)."]}}